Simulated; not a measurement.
{"formula": "Mn2GeO4", "space_group": "Pbam", "property": "surface energy and band edges", "of": {"face": "(0 1 0)", "termination": "O, with Mn at 0.09 Å beneath it as cut"}, "method": {"name": "r²SCAN+U (U = 1.7 eV on Mn) on a slab, with HSE06 for the band edges that are marked so", "program": "dft", "known_error": "Magnets with a gap are untested, and on ten faces of other crystals ionisation energies were on average 0.8 eV too low in r²SCAN and 0.4 eV off in HSE06, and up to 1.7 and 1.1 too low. No slab in those tests had a U."}, "notes": ["The slab was started in the crystal's magnetic order, and no other was tried at the face.", "The moments are sizes, for each element's outermost atoms, however deep those lie. Each is within a sphere whose radius is about 0.4 of its atom's shortest bond, so a change in that bond at the face changes the value by that alone.", "The cut breaks 25.9 Mn–O (2.20 Å) bonds per nm², besides 12.9 Mn–O (2.77 Å) contacts, for the two new faces together.", "With a U, the d or f electrons at a face may have several states, and no other was sought.", "The slab is bare and stoichiometric. A learned potential (PET-OMat) chose its cut and starting positions, from which r²SCAN+U relaxed it, with its middle held. A reconstruction may have been missed.", "The remaining notes are on the crystal's structure and ground state.", "The measured crystal that matches it was made under high pressure, and may be only metastable at normal pressure.", "A real form can lie above another if it is made at high pressure or temperature. DFT can also misrank two forms, as r²SCAN puts rutile above anatase, and hcp Co above bcc.", "In our tests on oxides of divalent Mn or Ni, the gap in r²SCAN with a U was mostly too narrow, by up to 1.8 eV.", "r²SCAN+U can choose the wrong magnetic order, or give one to a crystal that really has none."], "caution": "The crystal's structure or ground state is in some doubt; see the notes after the results.", "values": {"surface_energy_J_per_m2": 1.14, "ionisation_energy_eV": 4.81, "electron_affinity_eV": 3.31, "ionisation_energy_hse06_eV": 5.37, "electron_affinity_hse06_eV": 2.94, "gap_at_face_eV": 1.5, "tensile_surface_stress_averaged_over_directions_N_per_m": -0.2, "outer_atoms_move_out_from_slab_middle_A": {"O": -0.11}, "moment_within_spheres_of_topmost_atoms_μB": {"Mn": 3.84}, "their_moment_within_spheres_in_the_crystal_μB": {"Mn": 4.19}}, "structure": {"cell": {"a": 5.251, "b": 9.352, "c": 2.943}, "sites": [["Mn", "4g", 0.0609, 0.3235, 0], ["Ge", "2b", 0, 0, 0.5], ["O", "4g", 0.2302, 0.0431, 0], ["O", "4h", 0.1303, 0.8139, 0.5]], "relaxed_in": "r²SCAN+U (U = 1.7 eV on Mn)", "starting_structure": "a measured one from the Crystallography Open Database", "slab": {"atoms": 84, "thickness_A": 28.1, "surface_cell": {"a": 5.25, "b": 5.89, "gamma": 90.0}}}, "ground_state": {"method": "r²SCAN+U", "program": "dft", "energy_above_hull_meV_per_atom": 17, "magnetic_order": "antiferromagnetic"}, "notes_on_the_results": {"notes": ["The remaining notes are on the crystal's structure and ground state.", "The crystal lies 17 meV per atom above another structure of this formula, a measured one (COD 9000261) in space group Imma.", "In rougher runs, whose k-points may differ, another magnetic order lies only 1.7 meV per Mn above the one that is given, and has a gap in r²SCAN+U that is about 0.7 eV wider."]}, "run_times": {"this_property": ["The learned potential PET-OMat, first guess at the structure, which DFT may not use (28 atoms): 11 s on 4 vCPUs (AMD EPYC).", "The learned potential PET-OMat, screening and relaxations of candidate slabs, 5 runs: from 9 s (at most 96 atoms) to 8.9 min (at most 200 atoms, 7 faces) on 16 vCPUs (AMD EPYC), summing to 17 min.", "r²SCAN+U relaxation in a fixed cell, 6 runs (spin-polarised, cell with vacuum): from 35 s (56 atoms, 12 k-points, 5 steps) to 7.0 min (224 atoms, 4 k-points, 5 steps) on 16 vCPUs (AMD EPYC), summing to 20 min.", "r²SCAN+U single point, 10 runs (spin-polarised): from 14 s (28 atoms, 60 k-points) to 3.9 min (224 atoms, 4 k-points, cell with vacuum) on 16 vCPUs (AMD EPYC), summing to 16 min.", "r²SCAN+U single point, 2 runs (28 atoms, spin-polarised): 23 s (48 k-points) and 30 s (40 k-points) on 4 vCPUs (AMD EPYC).", "r²SCAN+U single point with band energies, 3 runs (spin-polarised, cell with vacuum): from 3.4 min (84 atoms, 16 k-points, bands at 28 k-points) to 12 min (224 atoms, 4 k-points, bands at 14 k-points) on 16 vCPUs (AMD EPYC), summing to 25 min.", "r²SCAN+U single point with band energies (28 atoms, 24 k-points, bands at 1 k-point, spin-polarised): 19 s on 4 vCPUs (AMD EPYC).", "HSE06 single point with band energies (28 atoms, 24 k-points, bands at 1 k-point, spin-polarised): 46 s on 16 vCPUs (AMD EPYC).", "HSE06 single point, 3 runs (spin-polarised, cell with vacuum): from 2.9 min (56 atoms, 9 k-points) to 6.2 min (140 atoms, 2 k-points) on 16 vCPUs (AMD EPYC), summing to 14 min.", "Together these used 25 vCPU-hours.", "These runs were for 3 cuts of its faces together."]}}